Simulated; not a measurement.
{"material": "amorphous B₀.₆Al₀.₄O₁.₅ on SiGe", "family": "amorphous insulators on silicon, germanium and other cubic channels", "design": {"channel": "SiGe", "host": "B", "guest": "Al", "share": 0.4, "nitrogen": 0}, "what": "one periodic stack of amorphous B₀.₆Al₀.₄O₁.₅ and SiGe(001), with two interfaces", "formula": "Al24B36Ge44O106Si44", "method": "A stack is periodic, with two abrupt interfaces on SiGe(001), and has no native oxide, interlayer, hydrogen or fixed charge. The insulator has just enough extra anions to take the electrons of the faces' cut bonds. The channel is an unstrained, ordered cell of eight atoms, and not a random alloy. The insulator was melted and quenched between the faces by the learned potential PET-MAD, with every mass set to 25 u, under restraints that keep the channel whole, its back bonds free of anions, the anions apart and the film unpolarised. Then r²SCAN relaxed it for up to about eight steps at one k-point, with the channel's inner planes held, and lined up the two sides by the potentials at their atoms. The insulator's edges are medians over 6 cells of the glass alone, which PET-MAD quenched and r²SCAN relaxed. They are from PBE0 with 1/ε∞ of exact exchange, in one snapshot of PET-MAD's zero-point and 300 K vibrations. The channel's edges are HSE06's at r²SCAN's lattice, with the valence edge raised as spin–orbit coupling raises r²SCAN's. The code is our DFT code, but for the channel's lattice and spin–orbit shift and the glass's ε∞, which are VASP's.", "check_against_measurements": {"summary": "This method failed its check, against internal photoemission from one group on 12 channels and photoemission from seven groups on silicon. Between channels, a change in the insulator's conduction edge over the channel's valence edge was 0.68 eV off (root mean square), where 0.5 was allowed and predicting no change gives 0.70. A change of insulator was 0.69 eV off for electrons, against 0.64, and 0.87 for holes, against 0.92. Without silica, both were about twice as far off as predicting no change. Against internal photoemission, the conduction edges of insulators other than silica lay 0.5 eV too low on silicon, on average, and 0.5 eV too high on germanium. Barriers for holes were 0.7 eV too high on average, and Al₂O₃'s and HfO₂'s on silicon 0.9 to 2.3 eV too high. Nine of the alloy channels weren't compared, SiGe among them. The channel's gap, which the barrier for electrons subtracts, is unchecked, as are the density, the permittivity and the bonds.", "properties": {}}, "caveats": ["The potential feels no long-range field, and it sets where the ions near the interface end up, and so the interface's dipole. Melting eight pairs again in r²SCAN moved their mean barriers by up to 0.7 eV, and the standard errors leave that out.", "A stack has a gap if r²SCAN gives it over 0.3 eV at its one k-point. The others are averaged in, and the mean is unsound if they are the majority.", "By our own rule, a cell is partly crystallised if its cations' strongest Bragg peak is over half a perfect crystal's. Glassy ones have 0.15 to 0.4 of it, and some lie between.", "The hybrid's gaps of these glasses can miss those of real films by about 2 eV either way. Silica's is 9.9 eV against a measured 8.9 (Afanas'ev and Stesmans, 2000)."], "this_stack": {"electron_barrier_ev": 4.119, "hole_barrier_ev": 3.82, "r2scan_gap_at_one_k_point_ev": 0.826}, "mean_of_all_stacks": {"electron_barrier_ev": 3.58, "hole_barrier_ev": 4.359, "percent_with_a_gap": 90.0}, "partly_crystallised": false, "strongest_bragg_peak_of_the_cations": 0.139, "mean_atom_of_the_channel_faces": {"bonds_to_insulator_anions": 1.938, "bonds_to_insulator_cations": 0.0, "bonds_along_the_face": 0.125, "share_with_under_four_bonds": 0.062}, "largest_force_left_ev_angstrom": 0.331, "quench_ps": 13.8, "structure_from_learned_potential": {"lattice_angstrom": [[11.106, 0.0, 0.0], [0.0, 11.106, 0.0], [0.0, 0.0, 34.791]], "sites_fractional": [["Si", 0.9676, 0.9492, 0.3993], ["Ge", 0.2672, 0.2703, 0.4007], ["Si", 0.0032, 0.4722, 0.4005], ["Ge", 0.2422, 0.7593, 0.3932], ["Si", 0.5978, 0.9998, 0.4184], ["Ge", 0.7201, 0.2281, 0.3912], ["Si", 0.4784, 0.4786, 0.4023], ["Ge", 0.7917, 0.7855, 0.3938], ["Si", 0.1286, 0.3706, 0.3567], ["Ge", 0.3903, 0.1231, 0.3636], ["Si", 0.1095, 0.8731, 0.3544], ["Ge", 0.3804, 0.6223, 0.3606], ["Si", 0.6125, 0.382, 0.3578], ["Ge", 0.8805, 0.1124, 0.3603], ["Si", 0.6303, 0.8824, 0.3602], ["Ge", 0.8898, 0.6178, 0.3615], ["Si", 0.0019, 0.2449, 0.32], ["Ge", 0.2479, 0.005, 0.321], ["Si", 0.9986, 0.7421, 0.3174], ["Ge", 0.249, 0.5035, 0.3191], ["Si", 0.5, 0.2491, 0.3189], ["Ge", 0.7468, 0.0026, 0.318], ["Si", 0.5052, 0.7515, 0.3216], ["Ge", 0.7483, 0.5035, 0.3208], ["Si", 0.1223, 0.125, 0.2793], ["Ge", 0.3778, 0.375, 0.2793], ["Si", 0.1223, 0.625, 0.2793], ["Ge", 0.3778, 0.875, 0.2793], ["Si", 0.6223, 0.125, 0.2793], ["Ge", 0.8778, 0.375, 0.2793], ["Si", 0.6223, 0.625, 0.2793], ["Ge", 0.8778, 0.875, 0.2793], ["Si", 0.0027, 0.0, 0.2394], ["Ge", 0.2472, 0.25, 0.2394], ["Si", 0.0027, 0.5, 0.2394], ["Ge", 0.2472, 0.75, 0.2394], ["Si", 0.5027, 0.0, 0.2394], ["Ge", 0.7472, 0.25, 0.2394], ["Si", 0.5027, 0.5, 0.2394], ["Ge", 0.7472, 0.75, 0.2394], ["Si", 0.1223, 0.375, 0.1995], ["Ge", 0.3778, 0.125, 0.1995], ["Si", 0.1223, 0.875, 0.1995], ["Ge", 0.3778, 0.625, 0.1995], ["Si", 0.6223, 0.375, 0.1995], ["Ge", 0.8778, 0.125, 0.1995], ["Si", 0.6223, 0.875, 0.1995], ["Ge", 0.8778, 0.625, 0.1995], ["Si", 0.0027, 0.25, 0.1596], ["Ge", 0.2472, 0.0, 0.1596], ["Si", 0.0027, 0.75, 0.1596], ["Ge", 0.2472, 0.5, 0.1596], ["Si", 0.5027, 0.25, 0.1596], ["Ge", 0.7472, 0.0, 0.1596], ["Si", 0.5027, 0.75, 0.1596], ["Ge", 0.7472, 0.5, 0.1596], ["Si", 0.1223, 0.125, 0.1197], ["Ge", 0.3778, 0.375, 0.1197], ["Si", 0.1223, 0.625, 0.1197], ["Ge", 0.3778, 0.875, 0.1197], ["Si", 0.6223, 0.125, 0.1197], ["Ge", 0.8778, 0.375, 0.1197], ["Si", 0.6223, 0.625, 0.1197], ["Ge", 0.8778, 0.875, 0.1197], ["Si", 0.0094, 0.9961, 0.0819], ["Ge", 0.2507, 0.2472, 0.0783], ["Si", 0.0049, 0.4989, 0.0792], ["Ge", 0.2602, 0.7357, 0.0818], ["Si", 0.5018, 0.0036, 0.0816], ["Ge", 0.753, 0.241, 0.0786], ["Si", 0.5085, 0.497, 0.0778], ["Ge", 0.7469, 0.7453, 0.0793], ["Si", 0.1241, 0.3738, 0.0383], ["Ge", 0.3994, 0.1387, 0.0392], ["Si", 0.1275, 0.8601, 0.0479], ["Ge", 0.3956, 0.63, 0.0364], ["Si", 0.6242, 0.363, 0.0386], ["Ge", 0.9022, 0.126, 0.0406], ["Si", 0.6142, 0.872, 0.0433], ["Ge", 0.8818, 0.6265, 0.0386], ["Si", 0.9836, 0.2769, 0.996], ["Ge", 0.2647, 0.9839, 0.015], ["Si", 0.0334, 0.7327, 0.0026], ["Ge", 0.2397, 0.5218, 0.0017], ["Si", 0.4977, 0.3026, 0.9848], ["Ge", 0.7633, 0.9865, 0.0119], ["Si", 0.4787, 0.7944, 0.9951], ["Ge", 0.7633, 0.4831, 0.0003], ["O", 0.9594, 0.6662, 0.6005], ["O", 0.3976, 0.7382, 0.8527], ["O", 0.2141, 0.7967, 0.6758], ["O", 0.3103, 0.5424, 0.5628], ["O", 0.7334, 0.5947, 0.472], ["O", 0.126, 0.474, 0.7435], ["O", 0.1423, 0.7626, 0.7379], ["O", 0.2306, 0.585, 0.6572], ["O", 0.7127, 0.3565, 0.6723], ["O", 0.5853, 0.1368, 0.3997], ["O", 0.4899, 0.5914, 0.6036], ["Al", 0.9987, 0.2196, 0.7386], ["Al", 0.675, 0.1612, 0.8414], ["O", 0.0227, 0.6333, 0.7749], ["O", 0.3812, 0.0928, 0.6805], ["Al", 0.5324, 0.8896, 0.9155], ["B", 0.2137, 0.1766, 0.8277], ["Al", 0.2275, 0.3625, 0.7322], ["B", 0.6561, 0.4376, 0.7629], ["Al", 0.8823, 0.954, 0.7569], ["B", 0.3225, 0.0655, 0.5137], ["O", 0.1744, 0.5297, 0.8081], ["Al", 0.8681, 0.6011, 0.6341], ["O", 0.5677, 0.0474, 0.8228], ["O", 0.0773, 0.511, 0.4379], ["B", 0.6557, 0.6192, 0.4439], ["O", 0.5731, 0.1821, 0.4901], ["Al", 0.6622, 0.918, 0.8302], ["O", 0.3352, 0.3684, 0.772], ["B", 0.9958, 0.9678, 0.8907], ["Al", 0.0198, 0.3446, 0.6544], ["O", 0.1023, 0.0188, 0.9021], ["O", 0.532, 0.4116, 0.7483], ["B", 0.6233, 0.1123, 0.9554], ["O", 0.0667, 0.6219, 0.5426], ["O", 0.914, 0.9293, 0.917], ["B", 0.558, 0.2463, 0.9068], ["O", 0.3348, 0.4384, 0.6991], ["Al", 0.2737, 0.42, 0.8204], ["O", 0.3456, 0.0685, 0.765], ["O", 0.5604, 0.5396, 0.4357], ["B", 0.4244, 0.7362, 0.7294], ["O", 0.3756, 0.9601, 0.527], ["O", 0.1604, 0.2199, 0.7355], ["O", 0.5792, 0.0319, 0.9314], ["O", 0.485, 0.9697, 0.4458], ["O", 0.2053, 0.2915, 0.8378], ["O", 0.9985, 0.0608, 0.7477], ["O", 0.8065, 0.191, 0.5982], ["O", 0.0351, 0.2275, 0.9558], ["B", 0.6712, 0.2456, 0.675], ["O", 0.1629, 0.703, 0.4328], ["O", 0.4392, 0.2347, 0.9002], ["B", 0.4746, 0.5046, 0.8699], ["O", 0.8631, 0.385, 0.4847], ["B", 0.3922, 0.8883, 0.4441], ["O", 0.4304, 0.8529, 0.7314], ["Al", 0.2593, 0.0124, 0.8795], ["B", 0.2454, 0.4701, 0.6717], ["O", 0.7146, 0.0099, 0.4461], ["O", 0.3418, 0.8752, 0.4086], ["O", 0.7698, 0.6821, 0.6638], ["O", 0.3583, 0.6672, 0.7027], ["O", 0.5922, 0.2408, 0.9483], ["B", 0.5073, 0.1732, 0.5233], ["O", 0.3629, 0.8816, 0.9893], ["O", 0.1682, 0.3801, 0.6664], ["O", 0.8161, 0.8883, 0.9755], ["O", 0.9718, 0.1502, 0.4876], ["O", 0.4785, 0.4429, 0.9733], ["O", 0.575, 0.5717, 0.8642], ["Al", 0.706, 0.1205, 0.5681], ["O", 0.6792, 0.4726, 0.5438], ["B", 0.7655, 0.6581, 0.7039], ["Al", 0.4654, 0.5287, 0.7125], ["O", 0.8974, 0.3797, 0.4155], ["B", 0.9713, 0.6228, 0.5648], ["Al", 0.7835, 0.4983, 0.5062], ["O", 0.3196, 0.1105, 0.8424], ["O", 0.4453, 0.4807, 0.9081], ["O", 0.1514, 0.0277, 0.9832], ["O", 0.4876, 0.6511, 0.75], ["O", 0.733, 0.5638, 0.6056], ["O", 0.9754, 0.1702, 0.5558], ["B", 0.9116, 0.8726, 0.9517], ["B", 0.0309, 0.7367, 0.7551], ["O", 0.9401, 0.8139, 0.7505], ["O", 0.7463, 0.9942, 0.7369], ["O", 0.0011, 0.7951, 0.9614], ["O", 0.6713, 0.5369, 0.7827], ["Al", 0.4314, 0.1103, 0.8048], ["O", 0.7381, 0.1547, 0.6927], ["O", 0.7626, 0.0364, 0.8601], ["O", 0.6157, 0.8427, 0.875], ["Al", 0.6384, 0.6829, 0.7675], ["O", 0.21, 0.9602, 0.7208], ["B", 0.8146, 0.2967, 0.7821], ["B", 0.4011, 0.5681, 0.583], ["B", 0.3374, 0.8506, 0.5133], ["O", 0.7632, 0.2494, 0.4434], ["O", 0.558, 0.0592, 0.7115], ["O", 0.861, 0.5642, 0.5489], ["Al", 0.2178, 0.63, 0.5303], ["O", 0.8155, 0.9383, 0.8059], ["Al", 0.129, 0.1109, 0.9434], ["B", 0.1094, 0.5435, 0.7757], ["O", 0.8753, 0.37, 0.9884], ["O", 0.7423, 0.3547, 0.7534], ["O", 0.126, 0.6284, 0.9909], ["O", 0.2666, 0.1345, 0.9182], ["O", 0.5621, 0.5665, 0.6772], ["Al", 0.1699, 0.0713, 0.7583], ["O", 0.7925, 0.1204, 0.5224], ["O", 0.95, 0.3, 0.6986], ["O", 0.4071, 0.4589, 0.8416], ["B", 0.4003, 0.4789, 0.9432], ["B", 0.8565, 0.987, 0.8398], ["Al", 0.6152, 0.6329, 0.6364], ["B", 0.1581, 0.5954, 0.4527], ["O", 0.3753, 0.3856, 0.4172], ["B", 0.749, 0.5306, 0.5686], ["B", 0.9267, 0.2039, 0.5914], ["O", 0.7582, 0.2439, 0.8113], ["Al", 0.7131, 0.1334, 0.4777], ["O", 0.2197, 0.5715, 0.4842], ["O", 0.2837, 0.5015, 0.9525], ["O", 0.168, 0.2219, 0.4353], ["O", 0.0051, 0.2496, 0.6169], ["O", 0.3852, 0.9129, 0.8954], ["O", 0.9324, 0.2913, 0.7766], ["O", 0.383, 0.1707, 0.5198], ["O", 0.0438, 0.993, 0.4352], ["B", 0.8482, 0.3412, 0.4497], ["B", 0.3342, 0.8306, 0.8655], ["O", 0.5538, 0.2171, 0.6638], ["B", 0.2638, 0.685, 0.6774], ["O", 0.3707, 0.2429, 0.9657], ["O", 0.6197, 0.7777, 0.8075], ["B", 0.4568, 0.3405, 0.7727], ["O", 0.9691, 0.9701, 0.8528], ["O", 0.9249, 0.4717, 0.6539], ["B", 0.496, 0.1275, 0.6825], ["Al", 0.5512, 0.7157, 0.8501], ["O", 0.2871, 0.7678, 0.5359], ["B", 0.6454, 0.8797, 0.6029], ["O", 0.685, 0.1062, 0.9879], ["O", 0.2167, 0.0566, 0.4948], ["O", 0.3553, 0.8234, 0.4745], ["O", 0.6685, 0.722, 0.4226], ["B", 0.9199, 0.1481, 0.5221], ["Al", 0.8358, 0.4157, 0.6966], ["Al", 0.3781, 0.9962, 0.7207], ["O", 0.7077, 0.7362, 0.7271], ["O", 0.6042, 0.7895, 0.6201], ["O", 0.8171, 0.5559, 0.7171], ["O", 0.6428, 0.2478, 0.8813], ["Al", 0.1067, 0.1085, 0.4647], ["O", 0.6891, 0.9683, 0.5856], ["O", 0.5631, 0.1661, 0.558], ["B", 0.685, 0.066, 0.714], ["O", 0.1405, 0.1095, 0.8063], ["B", 0.3596, 0.2065, 0.9284], ["B", 0.1822, 0.8433, 0.7118], ["O", 0.5374, 0.7824, 0.9531], ["O", 0.499, 0.2509, 0.7941], ["O", 0.229, 0.877, 0.8542]]}, "structure_after_r2scan": {"lattice_angstrom": [[11.106, 0.0, 0.0], [0.0, 11.106, 0.0], [0.0, 0.0, 34.791]], "sites_fractional": [["Si", 0.9696, 0.95, 0.3987], ["Ge", 0.2653, 0.2771, 0.4027], ["Si", 0.995, 0.4674, 0.4006], ["Ge", 0.2387, 0.7581, 0.3921], ["Si", 0.5963, 0.9882, 0.4168], ["Ge", 0.7123, 0.2192, 0.39], ["Si", 0.4794, 0.4798, 0.4015], ["Ge", 0.7961, 0.7869, 0.3945], ["Si", 0.1265, 0.3706, 0.3567], ["Ge", 0.3713, 0.1362, 0.36], ["Si", 0.1073, 0.8709, 0.3539], ["Ge", 0.3788, 0.6227, 0.3611], ["Si", 0.6127, 0.3794, 0.3584], ["Ge", 0.878, 0.1113, 0.3607], ["Si", 0.6333, 0.8745, 0.359], ["Ge", 0.8869, 0.6161, 0.3618], ["Si", 0.0001, 0.2433, 0.3201], ["Ge", 0.2448, 0.0003, 0.3203], ["Si", 0.9967, 0.74, 0.317], ["Ge", 0.2492, 0.5028, 0.319], ["Si", 0.501, 0.2497, 0.3186], ["Ge", 0.7463, 0.0003, 0.3177], ["Si", 0.5041, 0.7494, 0.3211], ["Ge", 0.7477, 0.5014, 0.3206], ["Si", 0.1223, 0.125, 0.2793], ["Ge", 0.3778, 0.375, 0.2793], ["Si", 0.1223, 0.625, 0.2793], ["Ge", 0.3778, 0.875, 0.2793], ["Si", 0.6223, 0.125, 0.2793], ["Ge", 0.8778, 0.375, 0.2793], ["Si", 0.6223, 0.625, 0.2793], ["Ge", 0.8778, 0.875, 0.2793], ["Si", 0.0027, 0.0, 0.2394], ["Ge", 0.2472, 0.25, 0.2394], ["Si", 0.0027, 0.5, 0.2394], ["Ge", 0.2472, 0.75, 0.2394], ["Si", 0.5027, 0.0, 0.2394], ["Ge", 0.7472, 0.25, 0.2394], ["Si", 0.5027, 0.5, 0.2394], ["Ge", 0.7472, 0.75, 0.2394], ["Si", 0.1223, 0.375, 0.1995], ["Ge", 0.3778, 0.125, 0.1995], ["Si", 0.1223, 0.875, 0.1995], ["Ge", 0.3778, 0.625, 0.1995], ["Si", 0.6223, 0.375, 0.1995], ["Ge", 0.8778, 0.125, 0.1995], ["Si", 0.6223, 0.875, 0.1995], ["Ge", 0.8778, 0.625, 0.1995], ["Si", 0.0027, 0.25, 0.1596], ["Ge", 0.2472, 0.0, 0.1596], ["Si", 0.0027, 0.75, 0.1596], ["Ge", 0.2472, 0.5, 0.1596], ["Si", 0.5027, 0.25, 0.1596], ["Ge", 0.7472, 0.0, 0.1596], ["Si", 0.5027, 0.75, 0.1596], ["Ge", 0.7472, 0.5, 0.1596], ["Si", 0.1223, 0.125, 0.1197], ["Ge", 0.3778, 0.375, 0.1197], ["Si", 0.1223, 0.625, 0.1197], ["Ge", 0.3778, 0.875, 0.1197], ["Si", 0.6223, 0.125, 0.1197], ["Ge", 0.8778, 0.375, 0.1197], ["Si", 0.6223, 0.625, 0.1197], ["Ge", 0.8778, 0.875, 0.1197], ["Si", 0.0049, 0.9995, 0.0818], ["Ge", 0.2476, 0.2513, 0.0784], ["Si", 0.0026, 0.502, 0.0789], ["Ge", 0.2568, 0.7393, 0.0818], ["Si", 0.4987, 0.0079, 0.0806], ["Ge", 0.752, 0.2433, 0.0795], ["Si", 0.5041, 0.501, 0.0784], ["Ge", 0.7411, 0.7533, 0.0792], ["Si", 0.1227, 0.3778, 0.0376], ["Ge", 0.3915, 0.1408, 0.0376], ["Si", 0.1239, 0.8643, 0.0477], ["Ge", 0.3908, 0.6336, 0.0359], ["Si", 0.6142, 0.3603, 0.0398], ["Ge", 0.8949, 0.1274, 0.0399], ["Si", 0.6078, 0.8784, 0.0409], ["Ge", 0.8837, 0.6436, 0.0387], ["Si", 0.9793, 0.2806, 0.9978], ["Ge", 0.2566, 0.9874, 0.0141], ["Si", 0.0371, 0.7406, 0.0005], ["Ge", 0.2365, 0.5259, 0.0009], ["Si", 0.4798, 0.2933, 0.9879], ["Ge", 0.7552, 0.9937, 0.0093], ["Si", 0.4694, 0.7984, 0.9942], ["Ge", 0.7754, 0.4727, 0.0158], ["O", 0.9314, 0.68, 0.597], ["O", 0.3691, 0.7563, 0.8458], ["O", 0.1652, 0.8273, 0.6823], ["O", 0.2872, 0.5331, 0.5608], ["O", 0.7427, 0.5882, 0.4681], ["O", 0.0754, 0.5094, 0.7524], ["O", 0.1205, 0.802, 0.7477], ["O", 0.1806, 0.6176, 0.6626], ["O", 0.7023, 0.3791, 0.6765], ["O", 0.5798, 0.1245, 0.3976], ["O", 0.4695, 0.5664, 0.6019], ["Al", 0.9623, 0.24, 0.7341], ["Al", 0.6609, 0.1796, 0.8416], ["O", 0.9899, 0.678, 0.7839], ["O", 0.3514, 0.1338, 0.6842], ["Al", 0.5052, 0.8944, 0.9148], ["B", 0.1802, 0.197, 0.8334], ["Al", 0.1823, 0.4033, 0.7433], ["B", 0.5983, 0.4596, 0.7678], ["Al", 0.8505, 0.9795, 0.7586], ["B", 0.3181, 0.0608, 0.5143], ["O", 0.1123, 0.5451, 0.8194], ["Al", 0.8425, 0.6081, 0.6301], ["O", 0.5438, 0.0752, 0.8223], ["O", 0.0625, 0.506, 0.4394], ["B", 0.659, 0.6186, 0.4422], ["O", 0.5713, 0.1662, 0.4891], ["Al", 0.6323, 0.9385, 0.8297], ["O", 0.2835, 0.4066, 0.7831], ["B", 0.9731, 0.9806, 0.8925], ["Al", 0.01, 0.3622, 0.6463], ["O", 0.0812, 0.0301, 0.9029], ["O", 0.4711, 0.4491, 0.7546], ["B", 0.6116, 0.1144, 0.952], ["O", 0.0498, 0.6274, 0.5416], ["O", 0.8955, 0.9389, 0.9197], ["B", 0.5401, 0.2607, 0.9074], ["O", 0.2786, 0.4738, 0.7064], ["Al", 0.2212, 0.4456, 0.8331], ["O", 0.3145, 0.1052, 0.768], ["O", 0.5611, 0.5415, 0.4349], ["B", 0.3935, 0.7718, 0.7275], ["O", 0.3698, 0.9537, 0.5268], ["O", 0.1224, 0.2571, 0.741], ["O", 0.549, 0.0355, 0.9321], ["O", 0.489, 0.9524, 0.4459], ["O", 0.1674, 0.3071, 0.8476], ["O", 0.9639, 0.0905, 0.7504], ["O", 0.8066, 0.1697, 0.596], ["O", 0.025, 0.2369, 0.9564], ["B", 0.6491, 0.2737, 0.6805], ["O", 0.1451, 0.6949, 0.4274], ["O", 0.4213, 0.2488, 0.8999], ["B", 0.4467, 0.5228, 0.8757], ["O", 0.8558, 0.3733, 0.4841], ["B", 0.3881, 0.8819, 0.4441], ["O", 0.3966, 0.8884, 0.73], ["Al", 0.2357, 0.0225, 0.88], ["B", 0.2053, 0.4994, 0.6731], ["O", 0.7158, 0.0006, 0.4433], ["O", 0.336, 0.8751, 0.4086], ["O", 0.7382, 0.6724, 0.6617], ["O", 0.3261, 0.7024, 0.7011], ["O", 0.5733, 0.2427, 0.9485], ["B", 0.507, 0.162, 0.5226], ["O", 0.3535, 0.8853, 0.9882], ["O", 0.1561, 0.4071, 0.6555], ["O", 0.8184, 0.878, 0.9801], ["O", 0.9637, 0.1402, 0.4841], ["O", 0.4684, 0.4383, 0.9792], ["O", 0.5381, 0.585, 0.859], ["Al", 0.7043, 0.1005, 0.5664], ["O", 0.6658, 0.4701, 0.5394], ["B", 0.7464, 0.6611, 0.7026], ["Al", 0.4207, 0.5578, 0.7139], ["O", 0.8894, 0.373, 0.4145], ["B", 0.952, 0.6279, 0.5627], ["Al", 0.7788, 0.4913, 0.5039], ["O", 0.2889, 0.1289, 0.8446], ["O", 0.4689, 0.4903, 0.9144], ["O", 0.1415, 0.0341, 0.9833], ["O", 0.458, 0.6869, 0.7476], ["O", 0.7105, 0.5609, 0.6023], ["O", 0.9729, 0.1624, 0.552], ["B", 0.9055, 0.8743, 0.9529], ["B", 0.0039, 0.7731, 0.7603], ["O", 0.9134, 0.8438, 0.7484], ["O", 0.7093, 0.0129, 0.7404], ["O", 0.0014, 0.8, 0.959], ["O", 0.6378, 0.5642, 0.7798], ["Al", 0.4026, 0.1407, 0.8084], ["O", 0.7105, 0.1789, 0.6983], ["O", 0.7345, 0.0487, 0.862], ["O", 0.5845, 0.855, 0.8725], ["Al", 0.6112, 0.7094, 0.764], ["O", 0.1771, 0.9971, 0.7245], ["B", 0.7619, 0.3084, 0.7785], ["B", 0.3797, 0.55, 0.5811], ["B", 0.3281, 0.8454, 0.5132], ["O", 0.7562, 0.2402, 0.4421], ["O", 0.5249, 0.093, 0.7161], ["O", 0.8477, 0.559, 0.5475], ["Al", 0.2013, 0.6297, 0.5293], ["O", 0.7895, 0.9543, 0.8075], ["Al", 0.116, 0.1193, 0.9442], ["B", 0.0607, 0.5757, 0.7856], ["O", 0.8706, 0.3763, 0.9897], ["O", 0.6511, 0.3523, 0.7672], ["O", 0.1226, 0.6313, 0.9892], ["O", 0.2518, 0.1404, 0.9185], ["O", 0.5196, 0.571, 0.6774], ["Al", 0.1376, 0.1069, 0.7624], ["O", 0.79, 0.1013, 0.5206], ["O", 0.9473, 0.3097, 0.6899], ["O", 0.3447, 0.4886, 0.8585], ["B", 0.4048, 0.4823, 0.9469], ["B", 0.8294, 0.0005, 0.842], ["Al", 0.5867, 0.6199, 0.6356], ["B", 0.1441, 0.5947, 0.451], ["O", 0.3754, 0.389, 0.4177], ["B", 0.7311, 0.528, 0.5654], ["B", 0.9216, 0.2008, 0.5867], ["O", 0.7639, 0.2353, 0.8094], ["Al", 0.7115, 0.1207, 0.476], ["O", 0.2078, 0.5792, 0.4825], ["O", 0.2872, 0.5108, 0.9519], ["O", 0.1703, 0.2253, 0.4377], ["O", 0.9922, 0.2711, 0.6083], ["O", 0.3577, 0.9172, 0.8942], ["O", 0.8545, 0.3349, 0.7545], ["O", 0.3824, 0.164, 0.5199], ["O", 0.0534, 0.9919, 0.433], ["B", 0.8409, 0.332, 0.4486], ["B", 0.3063, 0.8441, 0.8617], ["O", 0.5298, 0.2544, 0.6697], ["B", 0.2191, 0.7177, 0.6812], ["O", 0.3507, 0.2515, 0.9651], ["O", 0.5923, 0.8019, 0.8044], ["B", 0.4038, 0.3768, 0.7808], ["O", 0.9418, 0.9847, 0.855], ["O", 0.9117, 0.4871, 0.6511], ["B", 0.4668, 0.1656, 0.6872], ["Al", 0.5218, 0.7308, 0.8454], ["O", 0.2765, 0.7639, 0.536], ["B", 0.6251, 0.8634, 0.6001], ["O", 0.7014, 0.1067, 0.9769], ["O", 0.2102, 0.0554, 0.4966], ["O", 0.3437, 0.8194, 0.4741], ["O", 0.6685, 0.7243, 0.4224], ["B", 0.9154, 0.1349, 0.5192], ["Al", 0.8373, 0.4296, 0.6959], ["Al", 0.3446, 0.0339, 0.7235], ["O", 0.6881, 0.7453, 0.7234], ["O", 0.5749, 0.7758, 0.6162], ["O", 0.8095, 0.5681, 0.7173], ["O", 0.6254, 0.2654, 0.8815], ["Al", 0.106, 0.1065, 0.4646], ["O", 0.6786, 0.9485, 0.5836], ["O", 0.5641, 0.1553, 0.5572], ["B", 0.6514, 0.0916, 0.7187], ["O", 0.106, 0.1362, 0.8104], ["B", 0.3423, 0.2164, 0.9279], ["B", 0.1489, 0.8782, 0.7184], ["O", 0.5213, 0.7842, 0.9512], ["O", 0.4504, 0.2898, 0.8022], ["O", 0.2019, 0.8947, 0.8516]]}, "definitions": "The barrier for holes is the channel's valence edge less the insulator's, and that for electrons is the insulator's conduction edge less the channel's. By our own rule, the glass's valence edge passes over one filled level for every 20 anions, which in oxides usually puts it 0.2 to 0.7 eV under the highest, and with nitrogen can put it further. Its conduction edge passes over up to as many empty levels that are spread over fewer than ten atoms.", "run_times": ["r²SCAN and HSE06 on the channel's crystal in our DFT code (8 atoms): 40 s on 16 vCPUs (AMD EPYC).", "melt, quench and vibrations of the glass with PET-MAD, 6 runs (125 atoms): 2,730 to 4,845 s each on 4 vCPUs (AMD EPYC).", "r²SCAN relaxation of the glass in our DFT code, 6 runs (125 atoms): 120 to 436 s each on 16 vCPUs (AMD EPYC, Intel Xeon).", "levels of the glass in our DFT code, once with HSE06 and twice with dielectric-dependent PBE0, 6 runs (125 atoms): 251 to 324 s each on 16 vCPUs (AMD EPYC, Intel Xeon).", "melt and quench of the insulator on the channel with PET-MAD, 10 runs (254 atoms): 1,006 to 1,495 s each on 16 vCPUs (AMD EPYC).", "r²SCAN relaxation of the stack in our DFT code, 10 runs (254 atoms): 217 to 470 s each on 16 vCPUs (AMD EPYC, Intel Xeon)."]}